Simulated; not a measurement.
{"formula": "Tl(HF)2(AsF6)F2", "space_group": "P2_1/c", "property": "Bader charges", "method": {"name": "r²SCAN+rVV10, with Bader's analysis of the density", "program": "our DFT code", "known_error": "In our tests on over 100 crystals, our DFT code's and VASP's mean charges of an element differed by 0.01 e in the median, and by about 0.3 e at most, in perchlorates, where our DFT code's match a calculation with all the electrons."}, "notes": ["Sites are numbered by element in the order of the structure's list, and are given only where an element's atoms differ by 0.05 e or more.", "A Bader charge is not an oxidation state: in a salt it's usually smaller, and in an alloy it also counts how the atoms share the space.", "Our own script averages the atoms' charges, and gives any maximum of the density on a bond between two like atoms of a non-metal or metalloid to those atoms.", "The values leave out spin–orbit coupling.", "The remaining notes are on the crystal's structure and ground state.", "The gap of a halide in r²SCAN+rVV10 is typically 25 to 35% too narrow, by our tests."], "values": {"mean_charges_e": {"Tl": 2.05, "As": 3.27, "H": 0.77, "F": -0.68}, "charges_of_unlike_sites_e": {"F1": -0.72, "F2": -0.74, "F3": -0.64, "F4": -0.7, "F5": -0.69, "F6": -0.69, "F7": -0.66, "F8": -0.69, "F9": -0.64, "F10": -0.67}, "mean_basin_volumes_Å3": {"Tl": 14.1, "As": 5.1, "H": 0.9, "F": 14.4}}, "structure": {"cell": {"a": 5.613, "b": 5.45, "c": 21.682, "beta": 94.58}, "sites": [["Tl", "4e", 0.2429, 0.1313, 0.224], ["As", "4e", 0.4949, 0.7207, 0.1], ["H", "4e", -0.0071, 0.2207, 0.1012], ["H", "4e", 0.0945, 0.7822, 0.4891], ["F", "4e", 0.0342, 0.6569, 0.3573], ["F", "4e", 0.0298, 0.1853, 0.5427], ["F", "4e", 0.0695, 0.036, 0.7463], ["F", "4e", 0.2581, 0.699, 0.5463], ["F", "4e", 0.2906, 0.5817, 0.1449], ["F", "4e", 0.2775, 0.1661, 0.3413], ["F", "4e", 0.3098, 0.1231, 0.9419], ["F", "4e", 0.4358, 0.4948, 0.6389], ["F", "4e", 0.4231, 0.6908, 0.7615], ["F", "4e", 0.4521, 0.5511, 0.9355]], "relaxed_in": "r²SCAN+rVV10", "starting_structure": "a measured one from the Crystallography Open Database"}, "ground_state": {"method": "r²SCAN+rVV10", "program": "our DFT code", "energy_above_hull_meV_per_atom": 0, "magnetic_order": "none"}, "notes_on_the_results": {"notes": ["The remaining notes are on the crystal's structure and ground state.", "Its volume ends 6% smaller than in the measured structure from which it began. The calculation leaves out thermal and zero-point expansion."]}, "run_times": {"this_property": ["Our DFT code, r²SCAN+rVV10 single point with Bader charges (56 atoms, 64 k-points): 42 s on 16 vCPUs (AMD EPYC)."]}}